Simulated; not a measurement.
{"formula": "TlCaTeI", "space_group": "R3m", "property": "spin–orbit splittings at the band edges", "method": {"name": "r²SCAN with spin–orbit coupling", "program": "dft", "known_error": "In our tests on 11 semiconductors with no atom heavier than tellurium, r²SCAN's split-off energies were typically 5% under the measured ones (in Carrier and Wei, arXiv:cond-mat/0403409), while its gaps are usually too narrow, and its spin splittings have had only one test against measurement (Sakano et al., arXiv:1205.3005)."}, "notes": ["The bands, and so the gap, were made self-consistent with spin–orbit coupling, with no atom moved.", "Coordinates of k are in the reciprocal axes of the conventional cell.", "The remaining notes are on the crystal's structure and ground state.", "Without spin–orbit coupling, the gap in r²SCAN+rVV10 of a halide of Tl or Pb is typically about 10% too narrow.", "With spin–orbit coupling a gap in r²SCAN+rVV10 is usually too narrow, so it needn't be nearer the real one than the gap without."], "values": {"r²SCAN_gap_without_the_coupling_eV": 2.35, "r²SCAN_gap_with_the_coupling_eV": 1.88, "valence_top_at": "near k = (0.01, 0.01, 1.5)", "conduction_bottom_at": "near k = (0.32, 0.35, 0.5)", "valence_spin_splitting_meV": 24, "valence_spin_splitting_coefficient_α_eV_Å": 0.43, "conduction_spin_splitting_meV": 500}, "structure": {"cell": {"a": 4.51, "c": 25.328}, "sites": [["Tl", "3a", 0, 0, 0], ["Ca", "3a", 0, 0, 0.1878], ["Te", "3a", 0, 0, 0.5886], ["I", "3a", 0, 0, 0.7801]], "relaxed_in": "r²SCAN+rVV10", "starting_structure": "a calculated one from the Alexandria database"}, "ground_state": {"method": "r²SCAN+rVV10", "program": "dft", "energy_above_hull_meV_per_atom": 34, "magnetic_order": "none"}, "notes_on_the_results": {"notes": ["Without the coupling, the valence edge at the zone-boundary point k = (0, 0, 1.5) has three levels within 493 meV. With it, the second pair of levels there lies 390 meV lower than the first, and the third 1.08 eV lower. The closest fit to one threefold level has a split-off energy of 807 meV. That doesn't count as a value, since levels so far apart may be unrelated, and fit by chance.", "Without the coupling, the conduction edge isn't a threefold level that lies clear of the other bands, so it gets no split-off energy.", "Spins at the valence edge: the band's two branches lie 24 meV apart. The edge lies 0.029 Å⁻¹ from the zone-boundary point k = (0, 0, 1.5), where time reversal makes them meet, and 6.0 meV higher than the band there. Near that point they part by 2αk, with a linear coefficient α of 0.43 eV Å across [0 0 1] and next to nothing along it. The spins circle round the point at right angles to k, in Rashba's pattern. Their component along any one axis makes up at most 50% of their squared length, with each direction of k weighted by its splitting squared. Rashba's pattern makes up 100% of the spins' squared length, with the same weights.", "Spins at the conduction edge: the band's two branches lie 505 meV apart. The edge is a valley away from the k-points at which time reversal makes them meet, so it has no linear coefficient. Of such points the band comes nearest to the edge at the zone-boundary point k = (0.5, 0, 0.5), 272 meV higher, near which its branches part by 2αk, with α of 0.79 eV Å across [1 0 3] and next to nothing along it."]}, "run_times": {"this_property": ["r²SCAN single point, 2 runs (4 atoms): 7 s (64 k-points) and 9 s (256 k-points) on 4 vCPUs (Intel Xeon).", "r²SCAN single point with band energies, 4 runs (4 atoms, 64 k-points): from 7 s to 12 s (both of those: bands at 19 k-points) on 4 vCPUs (Intel Xeon), summing to 37 s.", "r²SCAN+SOC single point with band energies (4 atoms, 64 k-points, with a search for the band edges over many further k-points): 26 s on 16 vCPUs (Intel Xeon).", "Together these used 10 vCPU-minutes."]}}